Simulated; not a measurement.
{"material": "amorphous Hf₅₇Nb₃₁Al₁₂ oxide", "family": "amorphous high-κ oxides", "design": {"base": "Hf", "second": "Nb", "second_percent": 31, "third": "Al", "third_percent": 12, "fourth": null, "fourth_percent": 0, "nitrogen": 0}, "nominal_atomic_percent": {"Al": 3.88, "Hf": 18.42, "Nb": 10.02, "O": 67.69}, "method": "One cell of this glass, which learned potentials quenched from the melt and DFT then relaxed. One cell's values scatter about the glass's. Springs kept the hot anions from pairing. So fast a quench leaves more disorder than a real glass has, and the composition may really crystallise or unmix. VASP then calculated the cells in r²SCAN+rVV10 at one k-point, without spin. A cell counts as relaxed if no force is over 0.15 eV/Å. A learned potential proposes how the ions follow a strain or a field, and directions in which it slides are pinned. That can leave one cell's modulus a fifth too high. The moduli are Voigt's averages, an upper bound. Neighbours are counted within 1.32 times the cation's usual distance to its three nearest anions, and their means are over the cations. The mean bond length averages each kind of bond's median. The formation energy is from the elements' crystals and molecules, whose runs had their own cutoff and k-meshes, with no correction. The electrons' responses are plain r²SCAN's. The spectrum is of independent electrons on a finer mesh, with the empty bands raised by HSE06's shift. Tauc's line is fitted where α is 30,000 to 200,000 per cm, and no gap is given where it ends well below the cells' lowest transitions. The index is at 633 nm, from ε∞ in a finite field, with that spectrum's dispersion.", "check_against_measurements": {"summary": "Against measurements on dense films and bulk glasses of oxides and oxynitrides, this method's mean error, and its root-mean-square error in a change, were: density 1% low and 5% (45 cases); Young's modulus 18% low and 21% (29 cases); index 1% high and 3% (34 cases); dielectric constant κ 3% low and 37% (76 cases); Tauc gap 13% low and 23% (31 cases, and 1 with no value). Over amorphous materials of all sorts, they were 1% high and 2% for 50 bond lengths, and 1% high and 13% for 53 coordination numbers. No formation energy or thermal conductivity was compared.", "properties": {"density": {"bar": "met", "least_change_taken_as_resolved": "12%"}, "Young's modulus": {"bar": "missed, with an error in a change of 21% (23% among films), against a bar of 11% and 64% for predicting no change", "least_change_taken_as_resolved": "26%"}, "refractive index": {"bar": "missed, with an error in a change of 4.1% among films, against a bar of 3.5% and 19% for predicting no change", "least_change_taken_as_resolved": "7%"}, "dielectric constant κ": {"bar": "missed, with an error in a change of 37% (45% among films), against a bar of 15% and 90% for predicting no change", "least_change_taken_as_resolved": "57%"}, "Tauc gap": {"bar": "missed, with an error in a change of 23%, against a bar of 9% and 39% for predicting no change", "least_change_taken_as_resolved": "26%"}, "mean bond length": {"bar": "missed, with an error in a change of 2.7% among films, against a bar of 2% and 22% for predicting no change", "least_change_taken_as_resolved": "4%"}, "mean coordination number": {"bar": "missed, with an error in a change of 13% (15% among films), against a bar of 10% and 69% for predicting no change", "least_change_taken_as_resolved": "17%"}}}, "atoms_in_the_cell": {"Al": 4, "Hf": 19, "Nb": 10, "O": 69}, "density_g_per_cm3": 7.341, "youngs_modulus_gpa": 123.958, "mean_coordination": 6.061, "mean_bond_length_angstrom": 2.057, "formation_energy_ev_per_atom": -3.368, "static_dielectric_constant": 19.53, "refractive_index": 2.126, "tauc_gap_ev": 4.098, "bulk_modulus_gpa": 103.101, "shear_modulus_gpa": 47.69, "electronic_dielectric_constant": 4.35, "hse06_gap_between_levels_at_gamma_ev": 4.068, "failures": [], "structure_from_the_learned_potential": {"cubic_cell_side_angstrom": 10.804, "positions_angstrom": {"Al": [[3.08, 3.923, 10.379], [3.551, 6.739, 9.442], [6.826, 1.591, 3.132], [9.93, 1.937, 2.119]], "Hf": [[7.825, 1.387, 6.603], [4.341, 5.04, 2.401], [0.792, 4.749, 2.017], [0.987, 7.417, 4.56], [1.452, 4.898, 7.417], [9.478, 7.249, 7.835], [6.416, 5.351, 10.395], [5.86, 8.038, 7.985], [7.785, 4.228, 2.08], [5.024, 7.214, 4.993], [0.648, 10.041, 2.294], [0.809, 8.178, 10.431], [2.459, 1.798, 3.14], [5.03, 10.725, 5.387], [8.541, 6.792, 4.687], [4.594, 0.89, 8.514], [9.727, 5.127, 10.203], [8.925, 7.696, 1.167], [2.188, 8.715, 7.047]], "Nb": [[8.67, 1.828, 9.727], [4.186, 3.482, 5.272], [10.291, 10.731, 5.241], [1.953, 1.319, 6.875], [5.356, 2.321, 0.612], [9.746, 3.542, 4.857], [1.406, 1.035, 10.372], [7.011, 4.553, 7.351], [5.985, 10.02, 0.293], [3.52, 8.821, 2.647]], "O": [[1.204, 2.821, 7.602], [0.89, 1.285, 1.631], [5.989, 0.621, 7.094], [2.893, 8.127, 5.023], [7.311, 8.839, 0.703], [2.833, 5.127, 9.05], [9.741, 3.275, 9.445], [6.792, 7.399, 4.22], [4.202, 2.462, 9.764], [9.822, 3.857, 1.262], [8.396, 2.447, 3.037], [6.225, 5.542, 1.812], [3.415, 10.428, 6.707], [3.608, 7.849, 8.069], [2.556, 0.566, 8.867], [8.698, 10.255, 5.873], [2.548, 7.394, 10.646], [5.477, 8.872, 6.222], [6.758, 0.889, 4.706], [1.65, 1.483, 5.031], [10.257, 9.128, 0.978], [8.769, 4.969, 3.776], [1.634, 2.921, 10.504], [3.768, 1.83, 1.465], [5.737, 6.378, 6.762], [1.644, 10.004, 0.315], [4.873, 9.392, 3.831], [2.586, 4.839, 1.191], [6.241, 0.65, 1.704], [3.116, 3.676, 3.444], [0.121, 6.232, 0.792], [0.686, 8.414, 8.443], [10.782, 4.488, 5.934], [10.733, 5.658, 8.521], [5.315, 9.735, 9.289], [8.506, 0.575, 8.355], [8.959, 1.27, 0.698], [8.349, 5.888, 6.581], [7.559, 2.82, 8.132], [8.093, 3.364, 5.791], [5.958, 3.09, 2.541], [8.018, 5.467, 9.027], [0.792, 10.461, 6.739], [7.185, 3.354, 0.207], [3.733, 2.082, 6.973], [9.465, 7.547, 3.07], [0.506, 9.393, 4.301], [7.788, 8.222, 8.041], [5.309, 6.925, 9.797], [10.038, 0.418, 3.287], [10.015, 7.672, 5.816], [2.601, 10.552, 2.945], [1.694, 8.183, 2.526], [5.728, 4.545, 8.691], [4.172, 1.594, 4.405], [0.903, 5.724, 3.65], [9.595, 7.44, 9.961], [6.153, 1.029, 10.102], [4.442, 9.343, 1.059], [4.915, 5.14, 4.409], [10.634, 0.873, 9.633], [4.114, 7.001, 2.889], [2.927, 4.455, 6.116], [8.245, 5.809, 0.704], [9.861, 1.753, 5.728], [0.202, 3.034, 3.318], [5.745, 3.55, 6.235], [4.721, 4.269, 0.39], [1.502, 6.772, 6.502]]}}, "structure_relaxed_by_dft": {"cubic_cell_side_angstrom": 10.776, "positions_angstrom": {"Al": [[3.069, 3.928, 10.357], [3.55, 6.744, 9.417], [6.803, 1.595, 3.122], [9.89, 1.932, 2.106]], "Hf": [[7.783, 1.391, 6.589], [4.331, 5.019, 2.402], [0.784, 4.729, 2.011], [0.962, 7.399, 4.514], [1.46, 4.896, 7.399], [9.493, 7.263, 7.834], [6.405, 5.345, 10.38], [5.853, 8.028, 7.957], [7.766, 4.229, 2.088], [5.007, 7.194, 4.947], [0.625, 10.022, 2.299], [0.805, 8.155, 10.424], [2.444, 1.793, 3.13], [5.011, 10.686, 5.359], [8.517, 6.799, 4.702], [4.59, 0.885, 8.488], [9.705, 5.097, 10.169], [8.923, 7.652, 1.193], [2.172, 8.684, 7.005]], "Nb": [[8.616, 1.811, 9.696], [4.176, 3.453, 5.267], [10.218, 10.658, 5.241], [1.928, 1.302, 6.864], [5.348, 2.316, 0.6], [9.73, 3.528, 4.839], [1.404, 1.042, 10.351], [6.987, 4.57, 7.333], [5.993, 9.983, 0.29], [3.497, 8.796, 2.624]], "O": [[1.221, 2.827, 7.602], [0.864, 1.276, 1.619], [5.974, 0.585, 7.074], [2.888, 8.091, 4.974], [7.296, 8.781, 0.714], [2.831, 5.136, 9.031], [9.694, 3.253, 9.411], [6.781, 7.396, 4.175], [4.182, 2.459, 9.743], [9.79, 3.833, 1.265], [8.375, 2.453, 3.047], [6.212, 5.54, 1.806], [3.376, 10.397, 6.644], [3.596, 7.838, 8.033], [2.563, 0.552, 8.841], [8.607, 10.199, 5.84], [2.558, 7.391, 10.634], [5.443, 8.836, 6.192], [6.732, 0.903, 4.696], [1.654, 1.494, 5.025], [10.22, 9.104, 0.984], [8.743, 4.975, 3.782], [1.614, 2.934, 10.483], [3.748, 1.835, 1.459], [5.762, 6.35, 6.735], [1.637, 9.981, 0.322], [4.86, 9.36, 3.8], [2.581, 4.828, 1.195], [6.236, 0.662, 1.686], [3.106, 3.667, 3.454], [0.106, 6.23, 0.811], [0.688, 8.375, 8.425], [10.769, 4.458, 5.932], [10.717, 5.65, 8.509], [5.313, 9.712, 9.257], [8.499, 0.558, 8.315], [8.913, 1.265, 0.703], [8.367, 5.887, 6.574], [7.488, 2.795, 8.127], [8.111, 3.364, 5.818], [5.938, 3.092, 2.533], [8.004, 5.427, 9.01], [0.757, 10.441, 6.75], [7.157, 3.348, 0.211], [3.735, 2.06, 6.937], [9.519, 7.523, 3.104], [0.546, 9.402, 4.297], [7.782, 8.203, 8.03], [5.304, 6.921, 9.763], [9.98, 0.407, 3.279], [10.001, 7.713, 5.805], [2.59, 10.524, 2.926], [1.667, 8.151, 2.508], [5.701, 4.546, 8.668], [4.159, 1.575, 4.372], [0.897, 5.673, 3.66], [9.564, 7.421, 9.955], [6.158, 1.027, 10.059], [4.438, 9.344, 1.043], [4.906, 5.137, 4.398], [10.604, 0.869, 9.619], [4.103, 6.978, 2.858], [2.943, 4.454, 6.115], [8.23, 5.785, 0.711], [9.841, 1.717, 5.695], [0.218, 3.009, 3.304], [5.768, 3.528, 6.181], [4.711, 4.268, 0.388], [1.484, 6.753, 6.463]]}}, "run_times": ["melt and quench on the learned potential PET-MAD-S 1.6 (with VASP's single points, to correct its pressure), 6 runs (99 to 102 atoms): 3,178 to 6,765 s each on 4 vCPUs (AMD EPYC, Intel Xeon).", "r²SCAN+rVV10 relaxation in VASP, 6 runs (99 to 102 atoms): 360 to 1,223 s each on 16 vCPUs (AMD EPYC, Intel Xeon).", "r²SCAN response to a field in VASP, 4 runs (99 to 102 atoms): 1,282 to 2,231 s each on 16 vCPUs (Intel Xeon).", "r²SCAN+rVV10 force constants in VASP, 4 runs (99 to 102 atoms): 625 to 1,077 s each on 16 vCPUs (AMD EPYC, Intel Xeon).", "r²SCAN+rVV10 elastic constants in VASP, 6 runs (99 to 102 atoms): 663 to 1,645 s each on 16 vCPUs (AMD EPYC, Intel Xeon).", "HSE06 levels in VASP, 4 runs (99 to 102 atoms): 174 to 267 s each on 16 vCPUs (AMD EPYC, Intel Xeon).", "r²SCAN optical spectrum in VASP, 4 runs (99 to 102 atoms): 527 to 851 s each on 16 vCPUs (Intel Xeon)."]}